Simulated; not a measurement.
{"formula": "Ca5Au2", "space_group": "C2/c", "property": "vacancy", "of": {"defect": "Au vacancy", "charge": 0}, "method": {"name": "r²SCAN supercell, relaxed in a fixed cell", "program": "dft", "known_error": "In 25 pure metals the vacancy's energy was 0.3 eV from the measured one on average and up to 1.1 eV off; no alloy or metallic compound was checked, and of magnetic compounds only two oxides, whose O vacancies were 0.3 and 0.9 eV too high."}, "notes": ["It is in a supercell of 56 atoms that repeats every 10.4 Å.", "Its cell was run without spin, so no moment was looked for.", "In the compound the chemical potential of Au is at most its element's, and wherever it is lower, the vacancy costs less by as much.", "The values leave out spin–orbit coupling."], "values": {"formation_energy_with_its_atom_put_in_its_element_eV": 2.2, "the_same_with_no_atom_moved_eV": 2.27, "element_as": "fcc Au (space group Fm-3m)", "change_of_net_moment_muB": null}, "structure": {"cell": {"a": 16.781, "b": 6.917, "c": 7.717, "beta": 97.73}, "sites": [["Ca", "4e", 0, 0.0744, 0.25], ["Ca", "8f", 0.0911, 0.3945, 0.921], ["Ca", "8f", 0.2178, 0.0799, 0.3162], ["Au", "8f", 0.1107, 0.2087, 0.5817]], "relaxed_in": "r²SCAN", "starting_structure": "a measured one from the Crystallography Open Database"}, "ground_state": {"method": "r²SCAN", "program": "dft", "energy_above_hull_meV_per_atom": 0, "magnetic_order": "none"}, "notes_on_the_results": {"notes": ["Relaxing moves the nearest atoms: 7 Ca by between 0.04 Å inwards and 0.13 Å outwards.", "A learned potential (PET-OMat) gave DFT its first guess, and found no other low minimum by pushing the atoms around this vacancy."]}, "run_times": {"this_property": ["The learned potential PET-OMat, relaxations of a supercell with a vacancy (55 atoms, 1 defect position): 24 s on 16 vCPUs (Intel Xeon).", "r²SCAN relaxation in a fixed cell, 2 runs (12 k-points): 62 s (55 atoms, 3 steps) and 73 s (56 atoms, 4 steps) on 16 vCPUs (AMD EPYC).", "r²SCAN single point, 3 runs: from 23 s (14 atoms, 384 k-points) to 4.8 min (55 atoms, 96 k-points) on 16 vCPUs (AMD EPYC), summing to 6.0 min.", "r²SCAN single point (14 atoms, 48 k-points): 34 s on 4 vCPUs (AMD EPYC).", "Together these used 2.3 vCPU-hours.", "Its runs, timed or not, include those on the perfect crystal, but not any shared ones behind its element's energy."]}}